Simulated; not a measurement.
{"material": "amorphous SiO₂/largely crystalline HfO₂ with an oxide layer of 75% Ga and 25% Sn", "family": "dipole layers between amorphous silica and largely crystalline hafnia", "design": {"dopant": "Ga", "codopant": "Sn", "share": 25}, "added_cations_1e14_per_cm2": {"Ga": 5.44, "Sn": 1.81}, "method": "Learned potentials made this structure. NEP89 quenched the two films, and PET-MAD relaxed them, and then, with every mass set to 25 u, melted the middle of the stack at 5000 K, held it at 3200 K for 4.5 ps, cooled it to 1400 K in 9 ps and then to 100 K, and relaxed it. r²SCAN at 500 eV (PAW, Γ point, dipole correction) then relaxed it for up to 12 steps, towards 0.12 eV/Å. Atoms tagged 0 stayed where the potentials put them, and those tagged 2 moved as one body. The undoped stacks' and crystalline oxides' values were calculated beforehand in the DFT code, with the same PAW files. A threshold shift is the vacuum step of a blank, which is the same stack with a layer of HfO₂, less this stack's.", "check_against_measurements": "This method missed its check: for six elements, differences between mean shifts were 0.32 V off, where 0.25 was allowed and predicting no change gives 0.44. That supports a large change's direction, and not its size. The other quantities are unchecked. No measured shift was compared for Ga. No measured shift was compared for Sn.", "limits": "There is no silicon channel, gate metal or fixed charge, and the layer was put at the interface by hand. The potentials have no explicit long-range electrostatics. PET-MAD's energies favour large dipoles more than r²SCAN's do, so it probably exaggerates differences between layers. The slab's free faces can set its gap. The melt's height is fixed by an assumed volume for each oxide, which the added thickness mostly repeats.", "note": "This is one small glass. Its step scatters from glass to glass by 0.6 to 1.2 V, depending on the layer, so only the mean of many is a prediction. A state's shares are as the DFT code divides it among the atoms, and another division would give other shares.", "zero_of_the_shifts": "The blank only adds HfO₂ to HfO₂, which should shift nothing, yet its vacuum step lies 0.26 ± 0.05 V from that of the stack with no layer, for an unknown cause. So the zero of these shifts is unsure by about that much, and those from the blank were mostly more negative than the measured ones.", "threshold_shift_of_all_cells_V": {"mean": 0.078, "standard_error": 0.067, "cells": 119, "mean_from_the_stack_with_no_layer": 0.344}, "r2SCAN": {"vacuum_step_hafnia_less_silica_eV": -1.551, "slab_gap_eV": 3.257, "highest_filled_state_shares": {"O": 0.95, "Si": 0.0, "Hf": 0.04, "Ga": 0.0, "Sn": 0.0}, "lowest_empty_state_shares": {"O": 0.57, "Si": 0.03, "Hf": 0.07, "Ga": 0.07, "Sn": 0.25}, "threshold_shift_V": -0.345, "largest_force_left_eV_per_angstrom": 0.056, "dopants": {"Ga": {"effective_coordination_number": 4.03, "oxygen_bond_angstrom": 1.857, "share_of_its_oxygens_on_Si": 0.59, "share_of_its_oxygens_on_Hf": 0.45}, "Sn": {"effective_coordination_number": 5.35, "oxygen_bond_angstrom": 2.058, "share_of_its_oxygens_on_Si": 0.4, "share_of_its_oxygens_on_Hf": 0.5}}, "Si_O_Si_bridges": 40, "oxygens_on_one_Si": 16, "O_O_bonds": 0}, "structure_from_the_learned_potentials": {"cell_angstrom": [10.5, 10.5, 29.0], "elements": "O O O O Si Si O Si Si Si Si O O Si O O O O Si O O O Si O O O Si Si O Si Si Si Si O O O O Si O O O Si O Si O O O O Si O O O O O O Si Si O Si O O O O O Si O O O O Si O O Hf O O O O O O O O O O O O O O Hf O Hf O Hf O O Hf O O O O O Hf Hf O Hf O O O O O Hf O Hf Hf Hf O Hf O Hf O Hf O O O O O O Hf Hf Hf O Hf O O O Hf Hf Hf O O O O Hf Hf O O Ga Ga O O O O Ga O Ga O Sn O Sn O Ga O O O O Ga", "tags": "111001101011111101001001001001000101011101111011100000110100111010100101112111121122211222112212121121212222222112221212121211122212112121121112111111111111111111111", "positions_angstrom": [[1.445, 3.242, 10.676], [8.654, 0.519, 14.716], [3.592, 4.074, 14.71], [1.158, 9.436, 7.534], [10.282, 9.322, 8.34], [7.266, 6.079, 12.804], [0.429, 9.446, 19.777], [3.871, 9.848, 6.848], [2.616, 4.033, 13.445], [7.702, 5.45, 6.799], [3.804, 0.233, 9.755], [3.829, 6.97, 10.861], [1.31, 5.932, 11.129], [9.804, 9.826, 14.198], [4.679, 8.425, 13.293], [1.207, 4.696, 13.681], [6.388, 6.367, 6.6], [0.572, 0.879, 11.879], [8.786, 3.986, 9.192], [4.925, 8.612, 6.678], [10.196, 4.675, 9.48], [4.45, 1.598, 9.169], [5.206, 7.167, 7.361], [7.17, 2.425, 12.756], [5.641, 7.363, 8.926], [8.546, 9.056, 5.76], [5.686, 7.953, 14.511], [4.771, 2.083, 7.656], [7.656, 3.997, 6.065], [1.167, 4.714, 10.071], [1.164, 9.407, 5.922], [3.706, 4.853, 8.256], [9.131, 0.048, 6.163], [4.83, 4.967, 9.456], [3.899, 6.18, 7.32], [8.011, 3.503, 10.501], [9.299, 10.493, 7.792], [8.4, 2.523, 11.743], [5.248, 3.382, 17.366], [8.791, 5.954, 12.319], [9.624, 7.906, 7.879], [9.871, 10.454, 11.299], [2.279, 7.294, 13.1], [7.925, 4.7, 15.314], [4.573, 9.912, 10.931], [0.422, 7.996, 5.514], [2.55, 0.871, 10.525], [6.283, 6.162, 11.464], [5.225, 6.376, 10.217], [3.931, 3.467, 7.424], [6.352, 2.299, 7.524], [4.395, 0.877, 6.613], [0.125, 0.099, 5.456], [2.744, 9.601, 5.663], [7.92, 3.136, 15.873], [1.723, 1.881, 11.435], [9.46, 7.758, 6.244], [9.533, 9.542, 12.611], [7.792, 2.586, 6.87], [8.871, 6.288, 6.024], [9.678, 3.138, 12.522], [8.711, 1.051, 11.044], [10.322, 5.254, 17.597], [8.246, 1.367, 5.881], [4.793, 9.891, 12.557], [8.867, 2.793, 8.081], [2.343, 2.409, 12.924], [2.251, 5.004, 8.955], [7.91, 5.144, 8.405], [2.724, 6.339, 11.875], [3.472, 9.816, 8.436], [10.3, 9.582, 9.971], [1.728, 2.201, 17.586], [6.154, 7.556, 18.038], [1.419, 9.402, 23.541], [5.628, 1.529, 15.196], [1.484, 6.469, 15.986], [0.679, 0.104, 14.522], [5.929, 0.484, 17.71], [6.662, 5.904, 23.544], [3.349, 0.428, 17.862], [3.18, 7.585, 18.023], [1.734, 7.652, 21.724], [9.477, 9.407, 23.491], [9.474, 5.911, 23.498], [8.691, 7.958, 17.696], [0.413, 2.505, 16.18], [5.514, 0.654, 23.112], [4.264, 4.162, 21.531], [8.106, 5.908, 22.022], [5.558, 5.555, 19.272], [4.606, 7.451, 19.421], [4.264, 0.654, 21.526], [6.99, 4.156, 21.728], [9.825, 6.839, 16.268], [6.989, 0.656, 21.728], [3.144, 5.803, 19.842], [4.22, 5.914, 23.489], [8.356, 6.15, 19.802], [6.995, 4.886, 13.973], [5.518, 4.156, 23.116], [4.562, 0.597, 19.498], [6.988, 7.656, 21.73], [4.234, 3.97, 19.281], [1.737, 0.654, 21.724], [9.516, 0.656, 21.538], [9.476, 2.406, 23.493], [6.663, 9.406, 23.544], [1.735, 4.158, 21.718], [2.852, 9.404, 22.008], [4.221, 9.407, 23.481], [9.808, 0.747, 19.377], [1.929, 9.342, 18.302], [0.272, 0.654, 23.119], [9.515, 4.158, 21.539], [5.514, 7.655, 23.116], [2.891, 9.288, 15.849], [0.272, 4.155, 23.119], [7.704, 5.874, 16.446], [0.269, 7.653, 23.122], [0.635, 7.789, 17.859], [1.418, 5.901, 23.542], [8.359, 9.527, 19.752], [1.419, 2.408, 23.535], [0.484, 5.995, 19.805], [3.092, 2.266, 19.795], [7.042, 2.405, 18.168], [2.855, 5.906, 22.011], [8.104, 9.406, 22.02], [4.221, 2.407, 23.48], [9.676, 4.369, 19.364], [6.663, 2.406, 23.54], [0.298, 2.645, 19.076], [6.304, 10.291, 12.875], [8.106, 2.406, 22.018], [9.798, 7.743, 19.46], [2.853, 2.407, 22.006], [7.901, 4.166, 18.377], [8.347, 2.211, 19.877], [9.517, 7.653, 21.538], [2.64, 4.104, 17.868], [1.772, 5.978, 18.157], [7.109, 9.279, 18.144], [4.264, 7.654, 21.528], [4.709, 6.872, 15.252], [9.994, 4.827, 13.131], [7.123, 5.917, 18.281], [5.986, 9.177, 15.61], [3.381, 4.889, 12.295], [7.007, 7.394, 13.774], [9.742, 8.457, 15.055], [6.941, 1.092, 13.916], [5.66, 2.362, 19.634], [2.233, 0.909, 14.236], [9.428, 5.228, 14.898], [2.84, 7.463, 14.976], [5.656, 9.341, 19.627], [4.512, 0.031, 16.11], [3.067, 1.654, 15.771], [9.281, 1.788, 16.004], [0.745, 0.437, 17.856], [3.698, 0.228, 13.408], [8.561, 0.971, 17.617], [3.131, 9.42, 19.918], [4.554, 2.995, 15.72]]}, "structure_after_r2SCAN": {"cell_angstrom": [10.5, 10.5, 29.0], "elements": "O O O O Si Si O Si Si Si Si O O Si O O O O Si O O O Si O O O Si Si O Si Si Si Si O O O O Si O O O Si O Si O O O O Si O O O O O O Si Si O Si O O O O O Si O O O O Si O O Hf O O O O O O O O O O O O O O Hf O Hf O Hf O O Hf O O O O O Hf Hf O Hf O O O O O Hf O Hf Hf Hf O Hf O Hf O Hf O O O O O O Hf Hf Hf O Hf O O O Hf Hf Hf O O O O Hf Hf O O Ga Ga O O O O Ga O Ga O Sn O Sn O Ga O O O O Ga", "tags": "111001101011111101001001001001000101011101111011100000110100111010100101112111121122211222112212121121212222222112221212121211122212112121121112111111111111111111111", "positions_angstrom": [[1.227, 3.273, 10.683], [8.508, 0.267, 14.534], [3.536, 3.939, 14.515], [1.158, 9.436, 7.534], [10.282, 9.322, 8.34], [7.24, 5.957, 12.66], [0.084, 9.068, 19.476], [3.871, 9.848, 6.848], [2.581, 3.903, 13.244], [7.702, 5.45, 6.799], [3.677, 0.286, 9.706], [3.78, 6.95, 10.795], [1.251, 5.972, 11.065], [9.662, 9.588, 14.07], [4.66, 8.212, 13.091], [1.135, 4.471, 13.47], [6.388, 6.367, 6.6], [0.568, 0.768, 11.878], [8.786, 3.986, 9.192], [4.925, 8.612, 6.678], [10.167, 4.743, 9.399], [4.45, 1.598, 9.169], [5.206, 7.167, 7.361], [6.984, 2.221, 12.543], [5.641, 7.363, 8.926], [8.546, 9.056, 5.76], [5.561, 7.697, 14.356], [4.771, 2.083, 7.656], [7.656, 3.997, 6.065], [1.116, 4.754, 10.022], [1.164, 9.407, 5.922], [3.706, 4.853, 8.256], [9.131, 0.048, 6.163], [4.83, 4.945, 9.437], [3.899, 6.18, 7.32], [8.02, 3.46, 10.482], [9.299, 10.493, 7.792], [8.295, 2.373, 11.658], [4.991, 3.103, 17.2], [8.774, 5.838, 12.194], [9.624, 7.906, 7.879], [9.848, 10.354, 11.248], [2.251, 7.157, 13.089], [7.744, 4.394, 15.026], [4.255, 9.999, 10.997], [0.422, 7.996, 5.514], [2.295, 0.967, 10.17], [6.266, 6.148, 11.361], [5.189, 6.369, 10.171], [3.931, 3.467, 7.424], [6.352, 2.299, 7.524], [4.395, 0.877, 6.613], [0.125, 0.099, 5.456], [2.744, 9.601, 5.663], [7.712, 2.812, 15.462], [1.589, 1.854, 11.281], [9.46, 7.758, 6.244], [9.458, 9.371, 12.469], [7.792, 2.586, 6.87], [8.871, 6.288, 6.024], [9.527, 2.913, 12.547], [8.708, 0.947, 10.931], [10.007, 4.9, 17.342], [8.246, 1.367, 5.881], [4.66, 9.744, 12.548], [8.867, 2.793, 8.081], [2.389, 2.256, 12.72], [2.251, 5.004, 8.955], [7.91, 5.144, 8.405], [2.684, 6.296, 11.802], [3.472, 9.816, 8.436], [10.351, 9.52, 9.952], [1.479, 1.838, 17.426], [5.842, 7.113, 17.756], [1.046, 9.005, 23.24], [5.44, 1.323, 15.086], [1.241, 6.05, 15.778], [0.562, -0.189, 14.424], [5.605, 0.148, 17.49], [6.289, 5.506, 23.243], [3.027, 0.138, 17.578], [2.895, 7.135, 17.702], [1.361, 7.254, 21.423], [9.104, 9.01, 23.19], [9.101, 5.514, 23.198], [8.382, 7.622, 17.403], [0.214, 2.229, 15.968], [5.142, 0.257, 22.811], [3.891, 3.764, 21.23], [7.733, 5.51, 21.721], [5.252, 5.168, 19.058], [4.286, 7.043, 19.135], [3.891, 0.257, 21.225], [6.617, 3.759, 21.427], [9.562, 6.543, 16.035], [6.616, 0.258, 21.427], [2.811, 5.426, 19.575], [3.847, 5.517, 23.188], [8.012, 5.762, 19.5], [6.885, 4.676, 13.666], [5.145, 3.758, 22.815], [4.228, 0.206, 19.213], [6.615, 7.258, 21.429], [3.928, 3.601, 19.042], [1.364, 0.257, 21.423], [9.143, 0.258, 21.237], [9.103, 2.008, 23.192], [6.29, 9.008, 23.243], [1.362, 3.761, 21.417], [2.479, 9.006, 21.707], [3.848, 9.009, 23.18], [9.472, 0.35, 19.089], [1.627, 8.982, 17.96], [-0.101, 0.256, 22.818], [9.142, 3.761, 21.238], [5.141, 7.258, 22.815], [2.667, 8.914, 15.811], [-0.101, 3.757, 22.818], [7.445, 5.512, 16.181], [-0.104, 7.255, 22.821], [0.336, 7.411, 17.597], [1.045, 5.503, 23.241], [7.995, 9.14, 19.442], [1.046, 2.01, 23.234], [0.148, 5.618, 19.555], [2.726, 1.888, 19.493], [6.708, 1.994, 17.967], [2.482, 5.508, 21.71], [7.731, 9.008, 21.719], [3.848, 2.009, 23.179], [9.357, 4.004, 19.078], [6.29, 2.008, 23.239], [-0.043, 2.267, 18.838], [6.154, 10.178, 12.837], [7.733, 2.008, 21.717], [9.463, 7.384, 19.18], [2.48, 2.01, 21.705], [7.6, 3.757, 18.066], [7.98, 1.798, 19.611], [9.144, 7.255, 21.237], [2.363, 3.742, 17.611], [1.453, 5.572, 17.914], [6.734, 8.864, 17.807], [3.891, 7.257, 21.227], [4.596, 6.573, 15.032], [9.916, 4.636, 12.978], [6.798, 5.483, 17.994], [5.752, 8.896, 15.512], [3.316, 4.802, 12.115], [6.96, 7.199, 13.723], [9.58, 8.193, 14.869], [6.816, 1.007, 13.837], [5.305, 1.968, 19.423], [1.964, 0.813, 14.016], [9.264, 4.941, 14.704], [2.693, 7.084, 15.003], [5.292, 8.925, 19.297], [4.212, -0.215, 15.785], [2.818, 1.485, 15.567], [9.088, 1.541, 15.818], [0.437, 0.079, 17.593], [3.561, -0.088, 13.605], [8.277, 0.674, 17.334], [2.779, 9.03, 19.594], [4.31, 2.755, 15.561]]}, "run_times": ["melt and quench of 2 cells with the learned potential PET-MAD, 64 runs (165 atoms): 4,170 to 7,216 s each on 4 vCPUs (AMD EPYC).", "r²SCAN relaxation, 128 runs (165 atoms): 129 to 1,462 s each on 16 vCPUs (AMD EPYC, Intel Xeon).", "HSE06 single point, 4 runs (165 atoms): 573 to 1,313 s each on 16 vCPUs (AMD EPYC, Intel Xeon)."]}